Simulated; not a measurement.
{"formula": "RbAuTe", "space_group": "Pmma", "property": "Seebeck coefficient against doping and temperature", "of": {"carriers": "electrons"}, "method": {"name": "Boltzmann equation at a constant relaxation time, on r²SCAN's bands with spin–orbit coupling and without rVV10", "program": "The DFT code and BoltzTraP2 26.3.1", "known_error": "In our only tests with gaps over 1 eV in r²SCAN, on three oxides and TiCoSb, whose gaps reach 2.2 eV, it fell short of all 14 measured coefficients, typically by a third."}, "notes": ["BoltzTraP2 interpolated the bands from 515 k-points that symmetry leaves distinct, and misses further points near the edges by about 1 meV.", "Each mass is that of one parabolic band with as many electrons and the same conductivity or Seebeck coefficient. Those are of the electrons alone, and count the undoped crystal's own among them.", "The values without an axis are for grains of all orientations side by side.", "While one sign of carrier conducts, the coefficient depends on how the relaxation time changes with energy, and not on its length. The second set of values has scattering in proportion to the density of states, which in doped crystals missed measurements by more, nearly always falling short, and sometimes had the wrong sign.", "The highest power factor is sought among the dopings of 10¹⁷ to 10²¹ per cm³ that give the coefficient the carriers' own sign, and leave the Fermi level within 0.5 eV of the gap.", "Doping only moves the Fermi level in the static crystal's bands, which is crude at 10²¹ per cm³. Phonon drag and polarons are left out, and whether the crystal can be so doped or so heated isn't calculated.", "The remaining notes are on the crystal's structure and ground state.", "Without spin–orbit coupling, a narrow gap in r²SCAN+rVV10 of a compound of Sb, Te, Hg or Tl can be too wide as well as too narrow.", "With spin–orbit coupling a gap in r²SCAN+rVV10 is usually too narrow, so it needn't be nearer the real one than the gap without."], "caution": "Some of these results are doubtful; see the notes after them.", "structure": {"cell": {"a": 5.821, "b": 5.03, "c": 7.258}, "sites": [["Rb", "2e", 0.25, 0, 0.2913], ["Au", "2b", 0, 0.5, 0], ["Te", "2f", 0.25, 0.5, 0.6991]], "relaxed_in": "r²SCAN+rVV10", "starting_structure": "a measured one from the Crystallography Open Database"}, "values": {"net_doping_per_cm3": [1e+18, 1e+19, 1e+20, 1e+21], "seebeck_coefficient_microvolt_per_K": {"300 K": [-416, -222, -69, null], "600 K": [-499, -303, -124, null], "900 K": [-537, -352, -166, null]}, "seebeck_coefficient_with_scattering_by_density_of_states_microvolt_per_K": {"300 K": [-376, -187, -45, null], "600 K": [-457, -262, -88, null], "900 K": [-499, -306, -120, null]}, "seebeck_coefficient_by_axis_microvolt_per_K": {"a": {"300 K": [-414, -220, -67, null], "600 K": [-497, -300, -122, null], "900 K": [-534, -350, -165, null]}, "b": {"300 K": [-408, -216, -64, null], "600 K": [-490, -294, -116, null], "900 K": [-526, -340, -154, null]}, "c": {"300 K": [-432, -238, -77, null], "600 K": [-516, -319, -136, null], "900 K": [-557, -367, -177, null]}}, "conductivity_over_relaxation_time_1e18_per_ohm_m_s": {"300 K": [0.072, 0.72, 7.2, null], "600 K": [0.072, 0.71, 7.0, null], "900 K": [0.071, 0.69, 6.7, null]}, "conductivity_over_relaxation_time_by_axis_1e18_per_ohm_m_s": {"a": {"300 K": [0.15, 1.5, 15, null], "600 K": [0.15, 1.5, 14, null], "900 K": [0.15, 1.4, 14, null]}, "b": {"300 K": [0.031, 0.31, 2.8, null], "600 K": [0.029, 0.29, 2.6, null], "900 K": [0.027, 0.27, 2.5, null]}, "c": {"300 K": [0.032, 0.33, 4.0, null], "600 K": [0.036, 0.37, 4.0, null], "900 K": [0.039, 0.38, 3.9, null]}}, "undoped_seebeck_coefficient_microvolt_per_K": {"600 K": -123, "900 K": -109}, "undoped_seebeck_coefficient_with_scattering_by_density_of_states_microvolt_per_K": {"600 K": -717, "900 K": -508}, "undoped_seebeck_coefficient_by_axis_microvolt_per_K": {"a": {"600 K": -73, "900 K": -66}, "b": {"600 K": -167, "900 K": -128}, "c": {"600 K": -329, "900 K": -291}}, "undoped_conductivity_over_relaxation_time_1e18_per_ohm_m_s": {"600 K": 0.00021, "900 K": 0.012}, "undoped_conductivity_over_relaxation_time_by_axis_1e18_per_ohm_m_s": {"a": {"600 K": 0.00045, "900 K": 0.026}, "b": {"600 K": 8.1e-05, "900 K": 0.0045}, "c": {"600 K": 9.1e-05, "900 K": 0.0056}}, "undoped_carriers_of_each_sign_per_cm3": {"600 K": 1700000000000000.0, "900 K": 1e+17}, "fermi_level_above_the_conduction_band_bottom_eV": {"300 K": [-0.06, 0.01, 0.14, null], "600 K": [-0.17, -0.05, 0.13, null], "900 K": [-0.31, -0.12, 0.1, null]}, "conductivity_mass_in_electron_masses": {"300 K": [0.39, 0.39, 0.39, null], "600 K": [0.39, 0.39, 0.4, null], "900 K": [0.41, 0.41, 0.42, null]}, "seebeck_mass_in_electron_masses": {"300 K": [0.55, 0.54, 0.51, null], "600 K": [0.52, 0.52, 0.51, null], "900 K": [0.51, 0.51, 0.51, null]}, "highest_power_factor_over_relaxation_time_1e10_W_per_m_K2_s": {"300 K": 4.2, "600 K": 11, "900 K": 19}, "doping_at_that_power_factor_per_cm3": {"300 K": 3e+19, "600 K": 8e+19, "900 K": 1e+20}, "seebeck_coefficient_at_that_power_factor_microvolt_per_K": {"300 K": -138, "600 K": -142, "900 K": -144}, "gap_of_these_bands_eV": 1.08}, "ground_state": {"method": "r²SCAN+rVV10", "program": "dft", "energy_above_hull_meV_per_atom": 0, "magnetic_order": "none"}, "notes_on_the_results": {"notes": ["The undoped crystal's own electrons and holes change the coefficient by 10 μV/K or more up to 10¹⁸ per cm³ at 900 K, and the second set's often at heavier doping and lower temperature too. Those values hang on the gap, and on giving electrons and holes the same relaxation time. r²SCAN usually makes a gap too narrow. HSE06 gives these bands a gap of 1.40 eV.", "The bands have a gap of 1.08 eV, against a gap of 1.21 eV without spin–orbit coupling.", "Within 0.3 eV of their bottom, the conduction bands have minima at Γ (one valley).", "The undoped values hang on the gap, and the coefficient above all on the assumption that electrons and holes have the same relaxation time. At 600 K they hold only for a perfect crystal, since a real one's defects can outnumber so few carriers. At 600 K the coefficient can be tens of μV/K off, since the sums count no state over 18 kT from the Fermi level. At 300 K the gap is too wide for the sums to give them.", "A null Seebeck coefficient at one doping is where the Fermi level would lie over 0.5 eV beyond the gap, which wasn't calculated."]}, "run_times": {"this_property": ["r²SCAN single point, 2 runs (6 atoms): 5 s (48 k-points) and 5 s (180 k-points) on 4 vCPUs.", "r²SCAN single point with band energies, 2 runs (6 atoms, 48 k-points): 5 s (bands at 8 k-points) and 8 s (bands at 72 k-points) on 4 vCPUs (AMD EPYC).", "r²SCAN+SOC single point with band energies, 4 runs (6 atoms, 48 k-points): from 9 s (bands at 42 k-points) to 30 s (bands at 197 k-points) on 16 vCPUs (AMD EPYC), summing to 79 s.", "BoltzTraP2, band interpolation and Boltzmann transport (6 atoms, 8 bands, 515 irreducible k-points): 15 s on 4 vCPUs (AMD EPYC).", "BoltzTraP2, band interpolation and search for valleys (6 atoms, 8 bands, 515 irreducible k-points): 11 s on 4 vCPUs (AMD EPYC).", "Together these used 24 vCPU-minutes."]}}